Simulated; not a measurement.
{"material": "amorphous Sn₃₄In₃₁Al₂₇Ga₈ oxide", "family": "amorphous oxide semiconductors", "design": {"base": "Sn", "second": "Ga", "second_percent": 8, "third": "In", "third_percent": 31, "fourth": "Al", "fourth_percent": 27}, "nominal_atomic_percent": {"Al": 10.11, "Ga": 3.0, "In": 11.61, "O": 62.55, "Sn": 12.73}, "method": "The learned potential PET-MAD-S 1.6 cooled 6 melts of about 99 atoms (starting temperature 3700 to 4000 K) at 81 to 89 K/ps, with its pressure corrected to DFT's, to 45% of their starting temperature, and then to 300 K in a few ps. r²SCAN+rVV10 then relaxed each glass's atoms and volume at 0 K. Springs kept the hot anions from pairing. So fast a quench leaves more disorder than a real glass has, and the composition may really crystallise or unmix. VASP then calculated the cells in r²SCAN+rVV10 at one k-point, without spin. A cell counts as relaxed if no force is over 0.15 eV/Å. A learned potential proposes how the ions follow a strain or a field, and directions in which it slides are pinned. That can leave one cell's modulus a fifth too high. The moduli are Voigt's averages, an upper bound. Neighbours are counted within 1.32 times the cation's usual distance to its three nearest anions, and their means are over the cations. The mean bond length averages each kind of bond's median. The formation energy is from the elements' crystals and molecules, whose runs had their own cutoff and k-meshes, with no correction. The electrons' responses are plain r²SCAN's. ε∞ is from our DFT code, by perturbation theory on a 3×3×3 mesh, with the cells as VASP had relaxed them. The ions' part of κ is VASP's, with Born charges from a finite field at one k-point. The spectrum is VASP's, of independent electrons on a 3×3×3 mesh, with the empty bands raised by HSE06's shift. Tauc's line is fitted where α is 30,000 to 200,000 per cm, and no gap is given where it ends well below the cells' lowest transitions. The index is at 633 nm, from our DFT code's ε∞, with that spectrum's dispersion.", "check_against_measurements": {"summary": "Against measurements on dense films and bulk glasses of oxides and oxynitrides, this method's mean error, and its root-mean-square error in a change, were: density 1% low and 5% (45 cases); Young's modulus 18% low and 21% (29 cases); index 1% high and 3% (34 cases); dielectric constant κ 3% low and 37% (76 cases); Tauc gap 13% low and 23% (31 cases, and 1 with no value). Over amorphous materials of all sorts, they were 1% high and 2% for 50 bond lengths, and 1% high and 13% for 53 coordination numbers. No formation energy or thermal conductivity was compared. Those cases had ε∞ from VASP's finite field at one k-point, so the index and κ with our DFT code's ε∞ haven't been compared with measurements.", "properties": {"density": {"bar": "met", "least_change_taken_as_resolved": "12%"}, "Young's modulus": {"bar": "missed, with an error in a change of 21% (23% among films), against a bar of 11% and 64% for predicting no change", "least_change_taken_as_resolved": "26%"}, "refractive index": {"bar": "missed, with an error in a change of 4.1% among films, against a bar of 3.5% and 19% for predicting no change", "least_change_taken_as_resolved": "7%"}, "dielectric constant κ": {"bar": "missed, with an error in a change of 37% (45% among films), against a bar of 15% and 90% for predicting no change", "least_change_taken_as_resolved": "57%"}, "mean bond length": {"bar": "missed, with an error in a change of 2.7% among films, against a bar of 2% and 22% for predicting no change", "least_change_taken_as_resolved": "4%"}, "mean coordination number": {"bar": "missed, with an error in a change of 13% (15% among films), against a bar of 10% and 69% for predicting no change", "least_change_taken_as_resolved": "17%"}}}, "density_g_per_cm3": {"mean": 5.851, "standard_error": 0.046, "cells": 6}, "youngs_modulus_gpa": {"mean": 130.641, "standard_error": 4.72, "cells": 5}, "refractive_index": {"mean": 2.011, "standard_error": 0.012, "cells": 4}, "static_dielectric_constant": {"mean": 12.85, "standard_error": 0.535, "cells": 4}, "mean_coordination": {"mean": 5.365, "standard_error": 0.042, "cells": 6}, "mean_bond_length_angstrom": {"mean": 2.026, "standard_error": 0.003, "cells": 6}, "formation_energy_ev_per_atom": {"mean": -2.151, "standard_error": 0.007, "cells": 6}, "reuss_lower_bound_on_youngs_modulus_gpa": 120.687, "neighbours": {"Al": {"O": {"number": 4.567, "median_distance_angstrom": 1.812}}, "Ga": {"O": {"number": 4.611, "median_distance_angstrom": 1.903}}, "In": {"O": {"number": 5.809, "median_distance_angstrom": 2.16}}, "O": {"Al": {"number": 0.739, "median_distance_angstrom": 1.812}, "Ga": {"number": 0.224, "median_distance_angstrom": 1.903}, "In": {"number": 1.065, "median_distance_angstrom": 2.16}, "Sn": {"number": 1.183, "median_distance_angstrom": 2.062}}, "Sn": {"O": {"number": 5.776, "median_distance_angstrom": 2.062}}}, "notes_on_the_results": {"remarks": ["Cell 1 gave no elastic constants. They came out unstable, which this method's noise can cause.", "HSE06's highest filled and lowest empty levels at Γ, which may be a defect's, lie 2.83, 2.85, 2.45, 2.67 eV apart in the cells. It puts the six levels on each side of the gap 1.13 eV further apart, on average, than r²SCAN does.", "No Tauc gap is given, since the fitted line ends below the cells' lowest transitions.", "The cells' own indices are 2.008, 1.987, 2.044, 2.004, and those cells' mean density is 5.828 g/cm³."]}, "run_times": ["r²SCAN response to a field in our DFT code, 4 runs (96 to 104 atoms): 25 to 27 s each on one H100."]}